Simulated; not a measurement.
{"material": "amorphous Nb₃₉Si₃₇Ge₂₄ oxide", "nominal_atomic_percent": {"Ge": 7.51, "Nb": 12.21, "O": 68.7, "Si": 11.58}, "how_its_cells_were_made": "The learned potential PET-MAD-S 1.6 cooled 6 melts of about 98 atoms (starting temperature 3600 to 4100 K) at 80 to 91 K/ps, with its pressure corrected to DFT's, to 45% of their starting temperature, and then to 300 K in a few ps. VASP, in r²SCAN+rVV10 without spin, then relaxed each glass's atoms and volume at 0 K. Springs kept the hot anions from pairing. So fast a quench leaves more disorder than a real glass has, and the composition may really crystallise or unmix.", "cell": "Number 6 of 6. One cell's values scatter about the glass's.", "atoms_in_the_cell": {"Ge": 7, "Nb": 12, "O": 68, "Si": 12}, "structure": {"method": "A learned potential's quench, last relaxed in r²SCAN+rVV10 by our DFT code.", "cubic_cell_side_angstrom": 11.395, "positions_angstrom": {"Ge": [[2.27, 1.19, 3.12], [6.71, 1.8, 9.04], [2.97, 10.88, 0.54], [10.71, 2.38, 3.21], [9.29, 1.27, 10.94], [4.54, 6.73, 10.05], [1.02, 4.03, 7.95]], "Nb": [[2.94, 8.38, 7.99], [7.01, 4.42, 10.65], [7.72, 9.37, 4.57], [2.97, 5.24, 6.15], [3.22, 6.37, 2.99], [5.66, 5.04, 4.41], [8.48, 6.77, 6.0], [1.89, 9.59, 4.7], [0.09, 5.34, 4.54], [10.51, 11.13, 5.95], [4.9, 2.81, 1.81], [7.72, 7.1, 1.94]], "O": [[6.27, 3.25, 3.46], [4.72, 8.22, 10.92], [10.43, 10.18, 7.6], [3.7, 3.58, 0.49], [0.92, 11.28, 9.02], [3.43, 0.33, 10.51], [9.22, 0.4, 1.04], [10.51, 5.11, 0.58], [1.02, 4.5, 6.22], [4.27, 7.54, 2.0], [4.38, 4.87, 2.86], [9.72, 0.19, 9.66], [4.35, 6.44, 4.77], [10.39, 6.46, 5.49], [3.11, 0.94, 7.99], [6.48, 3.66, 0.81], [10.99, 9.33, 10.14], [8.98, 6.26, 7.79], [6.7, 5.96, 3.06], [11.12, 4.9, 8.71], [7.85, 8.4, 6.41], [10.61, 3.77, 4.39], [7.69, 1.61, 7.62], [2.49, 6.95, 6.7], [9.2, 3.77, 7.26], [7.09, 5.54, 5.65], [3.58, 2.31, 3.18], [8.32, 7.55, 4.08], [2.71, 4.53, 7.95], [2.54, 9.45, 6.44], [5.99, 5.84, 10.02], [6.58, 8.53, 1.41], [2.27, 5.58, 1.54], [2.07, 5.34, 4.34], [10.09, 0.69, 3.5], [8.71, 4.51, 9.77], [1.27, 4.01, 11.02], [8.56, 9.98, 2.89], [7.63, 5.98, 0.55], [2.23, 8.04, 3.77], [4.5, 4.16, 5.77], [4.37, 7.23, 8.38], [0.9, 1.83, 3.95], [8.73, 10.75, 5.52], [10.04, 1.52, 6.38], [9.57, 7.43, 1.58], [3.86, 9.9, 8.66], [7.97, 2.63, 5.21], [8.98, 2.98, 2.74], [3.16, 5.8, 10.52], [0.47, 7.36, 0.31], [5.17, 1.26, 1.15], [4.33, 10.09, 1.32], [2.02, 0.6, 1.47], [1.87, 9.55, 0.19], [0.83, 2.34, 8.21], [10.39, 2.62, 10.89], [0.0, 6.14, 2.81], [0.16, 2.99, 1.79], [0.98, 0.33, 6.44], [7.49, 0.94, 3.13], [2.7, 11.04, 3.91], [5.58, 0.49, 8.95], [7.71, 1.86, 10.51], [1.72, 8.1, 9.38], [6.06, 3.39, 9.28], [0.04, 9.83, 4.76], [6.02, 9.55, 4.4]], "Si": [[4.99, 8.65, 1.07], [10.85, 10.58, 9.13], [8.7, 2.38, 6.62], [10.87, 6.52, 1.29], [7.71, 2.48, 3.62], [11.24, 3.68, 0.37], [1.49, 0.9, 7.85], [8.82, 0.14, 2.59], [4.02, 0.09, 9.03], [2.62, 4.71, 0.19], [0.91, 8.59, 10.75], [9.51, 4.86, 8.42]]}}, "density": {"method": "The volume that VASP's r²SCAN+rVV10 gave after the learned potential's quench.", "known_error": "It was 4% from the measured density (root mean square) in 45 oxide glasses and dense films.", "g_per_cm3": 3.42}, "thermal_conductivity": {"method": "Calculated by the harmonic theory of Allen and Feldman, in r²SCAN+rVV10 without spin, by our plane-wave PAW DFT code. That relaxed the cell's atoms again at its volume, to 0.003 eV/Å, and found its force constants by perturbation theory, at 500 eV and Γ. They were interpolated to 4×4×4 wavevectors, with the long-ranged forces of the Born charges. A mode's diffusivity sums its couplings to the others by the heat flux, and we gave that sum's delta function a Gaussian's standard deviation of 1.3 meV, which is four spacings of the lower half of the modes. The modes have Bose–Einstein statistics, and the structure is frozen at every temperature. Anharmonicity, the long free paths of sound waves, any electrons' heat and a film's interfaces are left out.", "known_error": "It usually reads low, and it failed its check on films. For about 55 bulk oxide glasses at room temperature, it gave a median 0.8 of the measured value, and 0.65 to 1.1 for eight in ten. About a quarter of those were measured as diffusivities, which we multiplied by our own heat capacities. For 19 oxide and nitride films the median was 0.8 too, but that range was 0.5 to 1.6, and it predicted the changes between one laboratory's films no better than assuming none. In–Zn and In–Ga–Zn oxides read 0.45 to 0.75, and no oxide of Hf or Zr could be checked. Other temperatures are nearly unchecked, and the cold values can be much lower still, as Si₃N₄'s was at 100 K.", "cautions": ["Some of these results are doubtful; see the notes after them."], "at_300_k_w_per_m_k": 0.651, "along_x_y_and_z_at_300_k_w_per_m_k": [0.644, 0.676, 0.633], "by_temperature_w_per_m_k": {"100 K": 0.363, "150 K": 0.477, "200 K": 0.553, "250 K": 0.609, "300 K": 0.651, "400 K": 0.709, "500 K": 0.746, "600 K": 0.77}, "notes_on_the_results": {"cautions": ["In this cell, some interpolated modes away from Γ are imaginary, and are left out."]}}, "dielectric_response": {"method": "Perturbation theory in r²SCAN+rVV10 by our DFT code, on a shifted 2×2×2 mesh, with the ions' part from the harmonic modes at Γ. One soft mode can dominate that part in a cell.", "known_error": "These weren't themselves checked against measurements. In 356 oxide cells both constants were a median 2% above those of a method in VASP, whose static constant erred by about 25% against measured oxides. That one was 1.6 to 1.8 times too high for five of nine films with much La or Zr, and only 0.4 to 0.6 of the four highest measured constants, those of Nb₂O₅, SrTa₂O₆, LaLuO₃ and a bismuth borate.", "electronic_dielectric_constant": 3.07, "static_dielectric_constant": 8.94, "mean_born_charges_e": {"Ge": 3.63, "Nb": 5.24, "O": -1.95, "Si": 3.68}}, "run_times": ["r²SCAN+rVV10 relaxation, perturbation theory with a field and Allen–Feldman sums in our DFT code (99 atoms): 542 s on 16 vCPUs (AMD EPYC)."]}